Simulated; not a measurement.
{"subject": "A step of wet etching: the Si–Sb bond of SiH₂(OH)–SbH₂, attacked in water by OH⁻, with 3 further water molecules", "context": "The cluster is a free molecule that stands for one site of antimony-doped silicon, with no lattice to hold it. The etchant is met in TMAH, KOH and ammonia baths. Clusters and etchants are crossed systematically, so this needn't be a workable etch, and one step's rate isn't a film's etch rate.", "cluster_smiles": "O[SiH2:1][SbH2:2]", "etchant_smiles": "[OH-:3]", "numbered_atoms": "1 is the centre, 2 leaves it, and 3 or an atom like it attacks. Protons on N, O, S and halogens are free to move, so the names are of the starting forms.", "total_charge": -1, "method": {"search": "A learned potential (OrbMol-v2), with a correction for the solvent that we fitted to DFT, searched at random for the complexes, intermediates and saddles, with protons passing directly or by way of the other molecules. It kept only paths on which the named etchant breaks the named bond, though a water may bind the centre too, and which leave the cluster's other bonds whole. So an attack by another of the molecules, on another bond or on a capping group may be faster. Most of that search ran on a quicker network that we taught to copy the potential, which then refined the lowest. All structures are closed shells, so no path by way of radicals, or of the solid's own electrons and holes, was searched.", "structures_and_vibrations": "B3LYP-D4 in PySCF, in a C-PCM continuum of water with SMD's radii (but at least 2 Å for metals), then converged the lowest candidates, followed each saddle downhill to both its ends by relaxations in short steps, and gave the vibrations, by differences of its forces. Its basis is def2-SVP on H to F, and def2-TZVP on heavier atoms without the main groups' f functions, with diffuse functions on N, chalcogens and halogens. Every structure, vibration and energy here is from DFT or beyond. ", "energies": "Final energies are single points by PySCF, in the def2-TZVPD basis with density fitting, in SMD's continuum of water at 25 °C, with SMD18's radii for Br and I and at least 2 Å for each metal. Elements past Kr have def2's scalar-relativistic core potentials, and there is no other relativity, no spin–orbit coupling and no counterpoise correction. The second continuum is C-PCM, with 1.2 times the van der Waals radii (1.32 Å for H, and at least 2.4 Å for metals) and no surface tensions. The values in a vacuum are on the same structures. There most ions with two or more negative charges don't bind their last electrons, which only the basis holds in. CCSD(T) is a composite estimate of its basis limit in a vacuum, with ωB97M-V's solvation energy added: Hartree–Fock in quadruple zeta, MP2's correlation extrapolated from triple and quadruple zeta (both by PySCF), and Psi4's DLPNO-CCSD(T) less its local MP2 in triple zeta, with its normal cut-offs, but for a tight one on pairs and looser ones on triples. The bases are jun-cc-pV(n+d)Z for H, B to F and Al to Cl, cc-pwCVnZ for the d block, and aug-cc-pwCVnZ less its highest diffuse shell for the heavier p block, with core potentials from Cu on. The d block's outer cores and the heavier p block's d shells are correlated, and other cores are frozen. On 14 small reactions of ours, the local approximation was 0.014 eV (0.6% of their mean size) from canonical CCSD(T) on average, and at most 0.04 eV (3%), and bound every complex a little too weakly.", "charges_and_bond_orders": "Charges, Wiberg's bond orders (both in intrinsic atomic orbitals) and frontier levels are ωB97M-V's in SMD. Atoms are numbered by their lines in that point's own structure, and angles are in degrees.", "free_energies": "A free energy adds to each method's energy the zero-point and thermal terms of a rigid rotor and harmonic oscillator, with Grimme's free-rotor entropy for soft modes, at 1 mol/L. Each state is the lowest arrangement that was found for it, with no symmetry number or entropy of conformers, so values are for one bond. Changes of conformer and of hydrogen bonds, the moves of protons away from an intermediate's centre or within the reactants' and products' complexes, and a metal's uptake of water are all taken to be fast.", "barriers_and_rates": "The barrier is the largest rise in free energy along the path, from the separate reactants, their complex, or any intermediate that is reached before that rise's top. B3LYP-D4, with estimated thermal terms, judges which minima off the path are so reached. But where such a minimum seemed deep enough to raise the barrier, and its way in lay within about 30 kJ/mol of that top, ωB97M-V at 25 °C settles it for all methods. Every method's barrier is along the path that is lowest by ωB97M-V, which needn't be its own lowest. Rates are Eyring's, with no tunnelling or recrossing. The continuum is that of pure water at 25 °C at every temperature, which is a rough stand-in for a hot or concentrated bath, and its own entropy is counted in the energy. Bringing molecules together costs a gas's entropy here, so a barrier from the separate reactants probably grows too fast with temperature, by roughly 15 kJ/mol in 100 K, and these rates give no reliable activation energy."}, "known_errors": "These calculations missed their check against measurements, in every method. On 31 measured rates of molecules in water, ωB97M-V's barriers are 13 kJ/mol (17%) off on average, which is over a hundredfold in rate. It orders 49 of 53 clearly different pairs of molecules' rates rightly, but its differences are about as far off as the measured ones are large. Against 19 etch rates of Si, Ge and their compounds, each taken as one site's barrier, it's 27 kJ/mol (30%) off, and orders only 16 of 21 clear pairs rightly, so it doesn't predict selectivities. Its 22 activation energies are 30 kJ/mol (51%) too low on average. No molecule tested an oxidation, fluoride's attack on Si, or any bond of Si or Ge but Si–O, and nothing tested HfO₂, ZrO₂, a low-k film or any III–V compound but AlN. Water's own path also runs in such a bath, so a barrier above water's doesn't mean that this etchant slows the step. In our own tests, three new searches in place of the one, with an earlier and less thorough way of following them up, moved 102 barriers by 4 kJ/mol (6%) on average, 13 of them by over 10, and by at most 26. Converging and vibrating the structures again in a triple-zeta basis on every atom moved 21 smaller cases' barriers by 1.2 kJ/mol (1.4%) on average, and by at most 4. The forces leave out the grid's response. Adding it, on a finer grid, moved 34 structures' free energies by 0.3 kJ/mol on average (0.4% of a typical barrier), and by at most 3.", "separate_reactants": {"about": "The zero of every level is the cluster alone at 1 mol/L, and the etchant together with its waters at 1 mol/L, each in the continuum.", "cluster": {"centre": "Si2", "centre's_charge": 0.86, "centre's_neighbours": [{"atoms": "Si2–Sb3", "group": "SbH₂, which leaves", "length_ang": 2.596, "bond_order": 0.99, "charge": 0.19}, {"atoms": "Si2–O1", "group": "OH", "length_ang": 1.67, "bond_order": 0.74, "charge": -0.91, "hydrogen_bonds_accepted": 0, "angle_from_the_leaving_atom": 115}, {"atoms": "Si2–H5", "group": "H", "length_ang": 1.489, "bond_order": 0.9, "charge": -0.18, "angle_from_the_leaving_atom": 109}, {"atoms": "Si2–H6", "group": "H", "length_ang": 1.483, "bond_order": 0.92, "charge": -0.16, "angle_from_the_leaving_atom": 111}], "highest_filled_eV": -8.729, "lowest_empty_eV": 1.001}, "etchant_with_its_waters": {"molecules": "OH⁻ + 3 H₂O", "highest_filled_eV": -9.85}}, "mechanism": "associative: the centre takes a new group, and the bond breaks afterwards", "lowest_path_found": [{"point": "the reactants' complex", "molecules": "SbSiH₄O⁻ + 4 H₂O", "free_energy_at_25_C_kJ_per_mol": {"ωB97M-V": -11.3, "PBE0-D3(BJ)": -13.3, "r²SCAN-D4": -15.7, "LC-ωPBE-D3(BJ)": -8.3, "CCSD(T)": -15.8, "ωB97M-V in C-PCM": -16.5}, "energy_without_thermal_terms_by_ωB97M-V_kJ_per_mol": -74.4, "centre": "Si2", "centre's_charge": 0.87, "centre's_neighbours": [{"atoms": "Si2–Sb3", "group": "SbH₂, which leaves", "length_ang": 2.617, "bond_order": 0.94, "charge": 0.11}, {"atoms": "Si2–O1", "group": "O", "length_ang": 1.612, "bond_order": 0.9, "charge": -1.03, "hydrogen_bonds_accepted": 3, "angle_from_the_leaving_atom": 115}, {"atoms": "Si2–H9", "group": "H", "length_ang": 1.498, "bond_order": 0.88, "charge": -0.2, "angle_from_the_leaving_atom": 105}, {"atoms": "Si2–H10", "group": "H", "length_ang": 1.498, "bond_order": 0.88, "charge": -0.2, "angle_from_the_leaving_atom": 105}]}, {"point": "saddle 1", "what": "Between the two ends of its descents, Si2–O4 forms.", "unstable_mode_per_cm": "85i", "that_mode_mostly_changes": ["Si2–O4"], "free_energy_at_25_C_kJ_per_mol": {"ωB97M-V": 40.8, "PBE0-D3(BJ)": 44.4, "r²SCAN-D4": 37.8, "LC-ωPBE-D3(BJ)": 45.8, "CCSD(T)": 45.2, "ωB97M-V in C-PCM": 34.8}, "energy_without_thermal_terms_by_ωB97M-V_kJ_per_mol": -27.7, "centre": "Si2", "centre's_charge": 0.87, "centre's_neighbours": [{"atoms": "Si2–Sb3", "group": "SbH₂, which leaves", "length_ang": 2.589, "bond_order": 0.96, "charge": 0.15}, {"atoms": "Si2–O1", "group": "OH", "length_ang": 1.673, "bond_order": 0.73, "charge": -0.91, "hydrogen_bonds_accepted": 0, "angle_from_the_leaving_atom": 115}, {"atoms": "Si2–O4", "group": "OH", "length_ang": 2.622, "bond_order": 0.12, "charge": -0.94, "hydrogen_bonds_accepted": 2, "angle_from_the_leaving_atom": 77}, {"atoms": "Si2–H9", "group": "H", "length_ang": 1.484, "bond_order": 0.89, "charge": -0.19, "angle_from_the_leaving_atom": 115}, {"atoms": "Si2–H10", "group": "H", "length_ang": 1.499, "bond_order": 0.87, "charge": -0.21, "angle_from_the_leaving_atom": 106}]}, {"point": "intermediate 1", "what": "an adduct", "molecules": "SbSiH₆O₂⁻ + 3 H₂O", "free_energy_at_25_C_kJ_per_mol": {"ωB97M-V": -3.8, "PBE0-D3(BJ)": 6.3, "r²SCAN-D4": 3.6, "LC-ωPBE-D3(BJ)": 7.1, "CCSD(T)": -4.7, "ωB97M-V in C-PCM": -14.8}, "energy_without_thermal_terms_by_ωB97M-V_kJ_per_mol": -68.4, "centre": "Si2", "centre's_charge": 1.2, "centre's_neighbours": [{"atoms": "Si2–Sb3", "group": "SbH₂, which leaves", "length_ang": 3.079, "bond_order": 0.46, "charge": -0.37}, {"atoms": "Si2–O1", "group": "OH", "length_ang": 1.735, "bond_order": 0.58, "charge": -0.93, "hydrogen_bonds_accepted": 1, "angle_from_the_leaving_atom": 175}, {"atoms": "Si2–O6", "group": "OH", "length_ang": 1.695, "bond_order": 0.67, "charge": -0.86, "hydrogen_bonds_accepted": 2, "angle_from_the_leaving_atom": 82}, {"atoms": "Si2–H9", "group": "H", "length_ang": 1.478, "bond_order": 0.87, "charge": -0.2, "angle_from_the_leaving_atom": 83}, {"atoms": "Si2–H10", "group": "H", "length_ang": 1.477, "bond_order": 0.86, "charge": -0.21, "angle_from_the_leaving_atom": 82}], "imaginary_modes_counted_as_real_per_cm": ["26i"]}, {"point": "saddle 2", "what": "Between the two ends of its descents, Si2–Sb3 breaks.", "unstable_mode_per_cm": "42i", "that_mode_mostly_changes": ["Si2–Sb3"], "free_energy_at_25_C_kJ_per_mol": {"ωB97M-V": -4.8, "PBE0-D3(BJ)": 6.5, "r²SCAN-D4": 3.8, "LC-ωPBE-D3(BJ)": 6.8, "CCSD(T)": -5.8, "ωB97M-V in C-PCM": -17.5}, "energy_without_thermal_terms_by_ωB97M-V_kJ_per_mol": -67.3, "note": "By ωB97M-V, with the thermal terms, it lies under a neighbouring minimum, and so is no barrier from that side.", "centre": "Si2", "centre's_charge": 1.21, "centre's_neighbours": [{"atoms": "Si2–Sb3", "group": "SbH₂, which leaves", "length_ang": 3.159, "bond_order": 0.4, "charge": -0.42}, {"atoms": "Si2–O1", "group": "OH", "length_ang": 1.731, "bond_order": 0.6, "charge": -0.88, "hydrogen_bonds_accepted": 2, "angle_from_the_leaving_atom": 176}, {"atoms": "Si2–O6", "group": "OH", "length_ang": 1.687, "bond_order": 0.69, "charge": -0.89, "hydrogen_bonds_accepted": 1, "angle_from_the_leaving_atom": 81}, {"atoms": "Si2–H9", "group": "H", "length_ang": 1.475, "bond_order": 0.87, "charge": -0.19, "angle_from_the_leaving_atom": 82}, {"atoms": "Si2–H10", "group": "H", "length_ang": 1.471, "bond_order": 0.88, "charge": -0.19, "angle_from_the_leaving_atom": 81}]}, {"point": "intermediate 2", "what": "an intermediate with the bond broken and a new group on the centre", "molecules": "SiH₄O₂ + SbH₂⁻ + 3 H₂O", "free_energy_at_25_C_kJ_per_mol": {"ωB97M-V": -54.1, "PBE0-D3(BJ)": -45.6, "r²SCAN-D4": -50.3, "LC-ωPBE-D3(BJ)": -40.0, "CCSD(T)": -53.4, "ωB97M-V in C-PCM": -70.7}, "energy_without_thermal_terms_by_ωB97M-V_kJ_per_mol": -124.5, "centre": "Si2", "centre's_charge": 1.37, "centre's_neighbours": [{"atoms": "Si2–Sb3", "group": "SbH₂, which leaves", "length_ang": 4.369, "bond_order": 0, "charge": -0.53}, {"atoms": "Si2–O1", "group": "OH", "length_ang": 1.642, "bond_order": 0.78, "charge": -0.94, "hydrogen_bonds_accepted": 0, "angle_from_the_leaving_atom": 102}, {"atoms": "Si2–O4", "group": "OH", "length_ang": 1.657, "bond_order": 0.74, "charge": -0.91, "hydrogen_bonds_accepted": 1, "angle_from_the_leaving_atom": 50}, {"atoms": "Si2–H9", "group": "H", "length_ang": 1.483, "bond_order": 0.86, "charge": -0.22, "angle_from_the_leaving_atom": 68}, {"atoms": "Si2–H10", "group": "H", "length_ang": 1.477, "bond_order": 0.89, "charge": -0.19, "angle_from_the_leaving_atom": 150}], "imaginary_modes_counted_as_real_per_cm": ["17i"]}, {"point": "saddle 3", "what": "Between the two ends of its descents, H13 moves from O4 to Sb3.", "unstable_mode_per_cm": "1186i", "that_mode_mostly_changes": ["O4–H13", "Sb3–H13"], "free_energy_at_25_C_kJ_per_mol": {"ωB97M-V": -19.2, "PBE0-D3(BJ)": -17.2, "r²SCAN-D4": -31.0, "LC-ωPBE-D3(BJ)": -10.1, "CCSD(T)": -18.0, "ωB97M-V in C-PCM": -30.2}, "energy_without_thermal_terms_by_ωB97M-V_kJ_per_mol": -78.2, "centre": "Si2", "centre's_charge": 1.34, "centre's_neighbours": [{"atoms": "Si2–Sb3", "group": "SbH₃, which leaves", "length_ang": 4.235, "bond_order": 0, "charge": -0.15}, {"atoms": "Si2–O1", "group": "OH", "length_ang": 1.661, "bond_order": 0.74, "charge": -0.96, "hydrogen_bonds_accepted": 0, "angle_from_the_leaving_atom": 101}, {"atoms": "Si2–O4", "group": "O", "length_ang": 1.618, "bond_order": 0.87, "charge": -1.02, "hydrogen_bonds_accepted": 2, "angle_from_the_leaving_atom": 45}, {"atoms": "Si2–H9", "group": "H", "length_ang": 1.493, "bond_order": 0.84, "charge": -0.25, "angle_from_the_leaving_atom": 75}, {"atoms": "Si2–H10", "group": "H", "length_ang": 1.487, "bond_order": 0.87, "charge": -0.22, "angle_from_the_leaving_atom": 152}], "other_changing_bonds": [{"atoms": "Sb3–H13", "length_ang": 1.929, "bond_order": 0.65}, {"atoms": "O4–H13", "length_ang": 1.363, "bond_order": 0.3}]}, {"point": "the products' complex", "molecules": "SiH₃O₂⁻ + SbH₃ + 3 H₂O", "free_energy_at_25_C_kJ_per_mol": {"ωB97M-V": -81.3, "PBE0-D3(BJ)": -65.7, "r²SCAN-D4": -78.4, "LC-ωPBE-D3(BJ)": -71.2, "CCSD(T)": -77.5, "ωB97M-V in C-PCM": -75.2}, "energy_without_thermal_terms_by_ωB97M-V_kJ_per_mol": -137.8, "centre": "Si2", "centre's_charge": 1.34, "centre's_neighbours": [{"atoms": "Si2–Sb3", "group": "SbH₃, which leaves", "length_ang": 4.844, "bond_order": 0, "charge": 0.34}, {"atoms": "Si2–O1", "group": "OH", "length_ang": 1.669, "bond_order": 0.71, "charge": -0.96, "hydrogen_bonds_accepted": 0}, {"atoms": "Si2–O4", "group": "O", "length_ang": 1.599, "bond_order": 0.96, "charge": -1.09, "hydrogen_bonds_accepted": 2}, {"atoms": "Si2–H9", "group": "H", "length_ang": 1.499, "bond_order": 0.83, "charge": -0.26}, {"atoms": "Si2–H10", "group": "H", "length_ang": 1.494, "bond_order": 0.85, "charge": -0.24}]}], "barrier": {"at_25_C_kJ_per_mol": {"ωB97M-V": 52.1, "PBE0-D3(BJ)": 57.6, "r²SCAN-D4": 53.5, "LC-ωPBE-D3(BJ)": 54.1, "CCSD(T)": 61.0, "ωB97M-V in C-PCM": 51.3}, "range_over_the_methods_kJ_per_mol": 9.7, "that_range_as_percent_of_ωB97M-V's_barrier": 19, "by_ωB97M-V_it_runs": "from the reactants' complex to saddle 1", "its_parts_by_ωB97M-V_kJ_per_mol": {"energy_in_a_vacuum": 43.5, "the_continuum": 3.1, "zero_point_energy": -1.8, "thermal_enthalpy": -4.1, "minus_T_times_entropy": 11.2}, "the_same_rise_by_the_structures'_B3LYP-D4_kJ_per_mol": 61.6}, "rates": [{"celsius": 25, "barrier_by_ωB97M-V_kJ_per_mol": 52.1, "log10_of_the_rate_per_second_with_1_mol_per_L_of_etchant": {"ωB97M-V": 3.7, "PBE0-D3(BJ)": 2.7, "r²SCAN-D4": 3.4, "LC-ωPBE-D3(BJ)": 3.3, "CCSD(T)": 2.1, "ωB97M-V in C-PCM": 3.8}, "log10_of_the_dilute_rate_constant_from_the_separate_reactants_by_ωB97M-V_L_per_mol_s": 5.7}, {"celsius": 80, "barrier_by_ωB97M-V_kJ_per_mol": 53.7, "log10_of_the_rate_per_second_with_1_mol_per_L_of_etchant": {"ωB97M-V": 4.9, "PBE0-D3(BJ)": 4.1, "r²SCAN-D4": 4.7, "LC-ωPBE-D3(BJ)": 4.5, "CCSD(T)": 3.6, "ωB97M-V in C-PCM": 5.0}}], "another_path": {"mechanism": "direct: no adduct of the new group was found to lie on the path", "points": ["the reactants' complex", {"point": "saddle 4", "what": "Between the two ends of its descents, Si2–O4 forms and Si2–Sb3 breaks.", "unstable_mode_per_cm": "139i", "that_mode_mostly_changes": ["Si2–O4"], "free_energy_at_25_C_kJ_per_mol": {"ωB97M-V": 50.2, "PBE0-D3(BJ)": 51.1, "r²SCAN-D4": 45.2, "LC-ωPBE-D3(BJ)": 55.2, "CCSD(T)": 53.4, "ωB97M-V in C-PCM": 38.1}, "energy_without_thermal_terms_by_ωB97M-V_kJ_per_mol": -16.5, "centre": "Si2", "centre's_charge": 0.91, "centre's_neighbours": [{"atoms": "Si2–Sb3", "group": "SbH₂, which leaves", "length_ang": 2.638, "bond_order": 0.9, "charge": 0.07}, {"atoms": "Si2–O1", "group": "OH", "length_ang": 1.667, "bond_order": 0.74, "charge": -0.91, "hydrogen_bonds_accepted": 1, "angle_from_the_leaving_atom": 99}, {"atoms": "Si2–O4", "group": "OH", "length_ang": 2.539, "bond_order": 0.14, "charge": -0.93, "hydrogen_bonds_accepted": 2, "angle_from_the_leaving_atom": 180}, {"atoms": "Si2–H9", "group": "H", "length_ang": 1.478, "bond_order": 0.88, "charge": -0.19, "angle_from_the_leaving_atom": 104}, {"atoms": "Si2–H10", "group": "H", "length_ang": 1.481, "bond_order": 0.9, "charge": -0.18, "angle_from_the_leaving_atom": 102}]}, "intermediate 2", "saddle 3", "the products' complex"], "barrier_at_25_C_kJ_per_mol": {"ωB97M-V": 61.5, "PBE0-D3(BJ)": 64.4, "r²SCAN-D4": 61.0, "LC-ωPBE-D3(BJ)": 63.5, "CCSD(T)": 69.2, "ωB97M-V in C-PCM": 54.6}}, "net_reaction": {"about": "That bond's reaction with the neutral reagent, between separate molecules in the continuum with no explicit water, each at 1 mol/L but for water, which is pure. Against eight measured equilibria, ωB97M-V's net reactions are 28 kJ/mol (109%) too favourable for the four in which HF replaces a borate's OH, and 6 (47%) off on average for the rest.", "smiles": "O + O[SiH2][SbH2] >> O[SiH2]O + [SbH3]", "free_energy_at_25_C_kJ_per_mol": {"ωB97M-V": -86.1, "PBE0-D3(BJ)": -68.7, "r²SCAN-D4": -81.3, "LC-ωPBE-D3(BJ)": -77.3, "CCSD(T)": -81.2, "ωB97M-V in C-PCM": -90.2}, "energy_without_thermal_terms_by_ωB97M-V_kJ_per_mol": -68.7}, "other_saddles_or_held_points": {"about": "These are the structures' own B3LYP-D4 energies, with no thermal terms, above the reactants' complex. None is on the paths above.", "list": [{"between": ["intermediate 2", "an intermediate with the bond broken and a new group on the centre"], "is_a_saddle": true, "energy_kJ_per_mol": 26.8, "changing_bonds_ang": ["O–H 1.42", "O–H 1.07", "O–H 1.28", "O–H 1.16"]}, {"between": ["the reactants' complex", "an intermediate with the bond broken and a new group on the centre"], "is_a_saddle": true, "energy_kJ_per_mol": 78.8, "changing_bonds_ang": ["Si–Sb 3.38", "Si–O 1.87", "O–H 1.05", "O–H 1.48"]}]}, "starts_in_the_search": 8574, "series": ["SiH₂(OH) bound to a dopant, in which what changes is the group that leaves", "SiH₂(OH)–SbH₂ with each etchant"], "structures_ang": {"the separate cluster": ["O -0.702 0.194 1.533", "Si -0.836 0.371 -0.122", "Sb 1.322 -0.188 -1.454", "H -0.374 -0.653 1.872", "H -1.944 -0.478 -0.640", "H -1.207 1.795 -0.306", "H 2.279 0.631 -0.284", "H 1.463 -1.673 -0.599"], "the reactants' complex": ["O -0.220 0.069 -0.804", "Si 0.678 1.182 -1.549", "Sb 2.086 2.708 0.043", "O -0.877 0.468 1.726", "O 0.368 -1.965 2.376", "O -2.677 -0.552 -1.586", "O 0.792 -2.328 -0.378", "H -0.635 0.350 0.757", "H -0.140 2.123 -2.379", "H 1.677 0.576 -2.486", "H 0.720 3.044 1.036", "H 2.525 1.365 1.024", "H -0.369 1.246 2.002", "H 0.556 -2.212 1.443", "H -0.073 -1.091 2.280", "H -1.751 -0.299 -1.296", "H -3.243 -0.298 -0.843", "H 0.400 -1.423 -0.584", "H 0.183 -2.964 -0.783"], "saddle 1": ["O 1.498 -0.499 -0.981", "Si 1.850 0.919 -0.166", "Sb 0.265 2.897 -0.693", "O -0.431 0.150 0.872", "O -0.149 -2.321 1.507", "O -1.166 -2.679 -1.098", "O -2.122 -0.036 -1.045", "H 0.648 -0.881 -0.710", "H 2.188 0.746 1.268", "H 3.154 1.253 -0.826", "H 1.550 4.043 -0.824", "H 0.045 3.279 0.966", "H -0.611 0.776 1.586", "H -0.810 -2.561 2.173", "H -0.276 -1.312 1.345", "H -1.543 -1.776 -1.199", "H -0.809 -2.672 -0.181", "H -1.474 0.112 -0.258", "H -1.807 0.562 -1.738"], "intermediate 1": ["O -0.502 0.954 2.194", "Si -1.077 0.606 0.595", "Sb -1.842 -0.015 -2.322", "O 1.398 1.685 -2.566", "O 1.797 -1.681 -0.009", "O 0.460 0.807 -0.090", "O 1.391 -1.085 2.784", "H -1.193 1.012 2.870", "H -2.090 1.671 0.436", "H -1.563 -0.774 0.794", "H -3.350 -0.758 -1.900", "H -1.071 -1.565 -2.351", "H 0.693 1.560 -3.219", "H 1.221 -2.384 -0.347", "H 1.321 -0.849 -0.218", "H 1.004 1.364 -1.724", "H 1.091 1.204 0.536", "H 0.734 -0.365 2.665", "H 1.577 -1.387 1.870"], "saddle 2": ["O -0.322 0.976 1.389", "Si -0.751 0.926 -0.288", "Sb -1.501 0.613 -3.340", "O -1.501 -0.756 3.198", "O 2.204 -1.080 -1.191", "O 0.746 1.320 -0.960", "O 1.851 -0.911 1.654", "H -0.173 1.848 1.788", "H -1.790 1.972 -0.348", "H -1.127 -0.496 -0.294", "H -2.951 -0.291 -3.048", "H -0.611 -0.862 -3.534", "H -1.081 -0.143 2.551", "H 1.653 -1.755 -1.616", "H 1.697 -0.246 -1.296", "H -0.872 -1.487 3.281", "H 1.374 1.673 -0.308", "H 1.136 -0.243 1.666", "H 2.018 -1.059 0.699"], "intermediate 2": ["O 1.670 -1.677 -0.137", "Si 0.247 -2.336 0.352", "Sb -2.654 0.460 -1.339", "O -0.743 -1.234 1.094", "O 0.552 2.324 0.093", "O 0.577 0.817 2.408", "O 1.414 0.464 -1.739", "H 1.624 -0.900 -0.762", "H -0.484 -2.922 -0.797", "H 0.593 -3.358 1.360", "H -2.068 2.076 -1.100", "H -1.433 0.188 -2.540", "H -1.331 -0.704 0.468", "H 1.185 1.170 -1.081", "H 0.573 1.843 0.957", "H 0.065 0.059 2.040", "H 0.020 1.178 3.115", "H 0.568 0.306 -2.195", "H -0.376 2.244 -0.197"], "saddle 3": ["O 1.686 -1.617 -0.222", "Si 0.304 -2.194 0.495", "Sb -2.496 0.766 -0.658", "O -0.553 -1.060 1.269", "O 0.818 2.504 -0.128", "O 0.612 1.123 2.209", "O 1.172 0.459 -1.915", "H 1.551 -0.874 -0.865", "H -0.540 -2.833 -0.558", "H 0.794 -3.249 1.423", "H -1.829 0.158 -2.131", "H -3.815 -0.344 -0.773", "H -1.395 -0.351 0.464", "H 1.046 1.221 -1.293", "H 0.751 2.031 0.742", "H 0.211 0.258 1.897", "H 1.484 0.888 2.561", "H 0.274 0.266 -2.232", "H -0.075 2.849 -0.287"], "the products' complex": ["O -0.785 -1.241 -1.605", "Si 0.081 -2.286 -0.633", "Sb 0.184 2.552 -0.848", "O 0.555 -1.659 0.760", "O -2.712 0.197 -0.207", "O 2.725 -0.162 0.847", "O -1.003 0.085 1.917", "H -1.520 -0.748 -1.166", "H -0.774 -3.498 -0.415", "H 1.216 -2.691 -1.514", "H 1.426 1.513 -1.420", "H 1.164 3.941 -1.126", "H 1.899 -0.736 0.798", "H -2.634 1.089 -0.580", "H -2.151 0.224 0.613", "H 2.457 0.671 0.430", "H 0.762 2.425 0.766", "H -0.507 0.918 1.894", "H -0.382 -0.596 1.489"], "saddle 4": ["O 0.923 -1.076 -0.252", "Si -0.685 -1.246 0.155", "Sb -0.512 -3.428 1.627", "O -0.855 0.850 -1.269", "O 1.198 0.284 -2.603", "O 1.962 1.128 1.284", "O -0.210 2.650 0.441", "H 1.125 -0.599 -1.099", "H -1.242 -0.230 1.073", "H -1.598 -1.668 -0.931", "H 0.107 -2.570 2.986", "H -2.127 -3.234 2.197", "H -1.739 0.874 -1.659", "H 0.309 0.612 -2.178", "H 1.810 1.032 -2.540", "H 1.219 1.728 1.035", "H 1.730 0.293 0.830", "H -0.537 1.952 -0.242", "H -0.877 2.650 1.143"]}, "run_times": ["search by a learned potential (OrbMol-v2) plus a model of solvation, 2 runs (11 to 19 atoms): 298 to 1,054 s each on 16 vCPUs (AMD EPYC).", "convergence of saddles, with the descents to their ends, by B3LYP-D4 in C-PCM water, in PySCF, 6 runs (19 atoms): 359 to 618 s each on 8 vCPUs (AMD EPYC).", "relaxation of the lowest candidates by B3LYP-D4 in C-PCM water, in PySCF, 4 runs (19 atoms): 215 to 330 s each on 8 vCPUs (AMD EPYC, Intel Xeon).", "vibrations by B3LYP-D4 in C-PCM water, in PySCF, 8 runs (19 atoms): 209 to 319 s each on 16 vCPUs (AMD EPYC, Intel Xeon).", "search by a learned potential (OrbMol-v2) plus a model of solvation, 4 runs (3 to 8 atoms): 10 to 135 s each on 4 vCPUs (AMD EPYC).", "relaxation of the lowest candidates by B3LYP-D4 in C-PCM water, in PySCF, 5 runs (3 to 11 atoms): 12 to 108 s each on 4 vCPUs (AMD EPYC).", "vibrations by B3LYP-D4 in C-PCM water, in PySCF, 5 runs (3 to 11 atoms): 7 to 101 s each on 4 vCPUs (AMD EPYC).", "def2-TZVPD single points in PySCF, in four functionals in SMD water, and in ωB97M-V also in C-PCM and a vacuum, 13 runs (3 to 19 atoms): 18 to 509 s each on 4 vCPUs (AMD EPYC, Intel Xeon)."]}